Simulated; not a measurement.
{"formula": "AuScSnTe3", "space_group": "P2_1/m", "property": "Mössbauer parameters", "of": {"nucleus": "119Sn"}, "method": {"name": "r²SCAN+rVV10", "program": "dft", "known_error": "In our tests its isomer shifts missed 27 measured ones by 0.12 mm/s on average, and its splittings were typically a quarter off, and too large for tin(II)."}, "notes": ["The parameters are for atoms at rest. Velocities are for the γ ray of 23.87 keV. The splitting has the sign of eQVzz, for the excited level's tabulated quadrupole moment Q of −132 mb (Stone, IAEA, INDC(NDS)-0833, 2021).", "The isomer shift is against CaSnO₃ or SnO₂, from the density at the nucleus by a straight line that is fitted to the measured shifts of 27 sites. How well it ranks similar crystals hasn't been tested.", "Spin–orbit coupling is left out, which can move the gradients at and beside Au, Sn and Te. In our tests it moved some heavy elements' by next to nothing, and Bi's in Bi₂Se₃ by over half.", "The remaining notes are on the crystal's structure and ground state.", "Without spin–orbit coupling, a narrow gap in r²SCAN+rVV10 of a compound of Sb, Te, Hg or Tl can be too wide as well as too narrow."], "structure": {"cell": {"a": 8.104, "b": 4.185, "c": 10.332, "beta": 107.69}, "sites": [["Au", "2e", 0.1063, 0.25, 0.0992], ["Sc", "2e", 0.7151, 0.25, 0.6807], ["Sn", "2e", 0.3014, 0.25, 0.7866], ["Te", "2e", 0.0484, 0.25, 0.343], ["Te", "2e", 0.5667, 0.25, 0.3783], ["Te", "2e", 0.7021, 0.25, 0.9649]], "relaxed_in": "r²SCAN+rVV10", "starting_structure": "a calculated one from the Alexandria database"}, "values": {"sites": {"Sn": {"isomer_shift_mm_per_s": 3.65, "quadrupole_splitting_mm_per_s": -0.39, "Vzz_1e21_V_per_m2": 4.56, "asymmetry": 0.42, "Vzz_axis": "at 83° to its shortest bond (to Te)"}}}, "ground_state": {"method": "r²SCAN+rVV10", "program": "dft", "energy_above_hull_meV_per_atom": 72, "magnetic_order": "none"}, "notes_on_the_results": {"notes": ["By Löwdin's projections, Sn's valence shell holds 1.92 s and 1.85 p electrons, of which the p orbital along the axis of Vzz holds 0.59 electrons, and the two across it 0.63 each on average. These counts move charge from anions to cations, so they compare only between sites with like neighbours, and to about 0.03 electron. In our tests an imbalance of under 0.2 electron followed the gradient poorly. In a few test crystals an s electron was worth about +3.6 mm/s of shift, and a p electron −0.4."]}, "run_times": {"this_property": ["r²SCAN+rVV10 single point with electric field gradients (12 atoms, 120 k-points): 15 s on 16 vCPUs (AMD EPYC).", "r²SCAN+rVV10 single point (12 atoms, 120 k-points): 17 s on 16 vCPUs (AMD EPYC).", "Together these used 8.5 vCPU-minutes."]}}